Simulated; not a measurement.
{"formula": "Mg6GaO8", "space_group": "Fm-3m", "property": "magnetic ordering temperature, exchange couplings and magnons", "method": {"name": "r²SCAN linear response, with a classical Monte Carlo", "program": "The DFT code and UppASD 6.0.2"}, "notes": ["These values belong to the calculated collinear order, which may well not be the real one, and another order would have others.", "The spins are turned slightly, with all the electrons free to relax, and the energy is mapped on E = −Σ J e·e over pairs of unit vectors, so a positive J favours parallel spins.", "The Curie–Weiss temperature is much rougher than an ordering temperature, and can have the wrong sign where couplings compete.", "A coupling's neighbours are the number of such pairs that an atom of its first site has, on average.", "An element's sites are numbered as they come in the structure.", "The remaining notes are on the crystal's structure and ground state.", "Without a U, r²SCAN can turn an insulating oxide or halide with moments into a metal.", "r²SCAN can give a metal moments that are too large, or that the real one lacks, and can choose the wrong order."], "caution": "Some of these results are doubtful; see the notes after them.", "structure": {"cell": {"a": 8.4}, "sites": [["Mg", "24d", 0, 0.25, 0.25], ["Ga", "4a", 0, 0, 0], ["O", "8c", 0.25, 0.25, 0.25], ["O", "24e", 0.2342, 0, 0]], "relaxed_in": "r²SCAN", "starting_structure": "a calculated one from the Alexandria database"}, "values": {"curie_temperature_K": 124, "mean_field_temperature_K": 174, "curie_weiss_temperature_K": 174, "model_keeps_the_order": true, "magnon_bandwidth_meV": 735, "spin_wave_stiffness_meV_Å2": 811, "exchange_stiffness_pJ_per_m": 2.2, "mean_spins_with_what_they_induce_μB": {"O2": 0.17}, "chief_couplings": [{"pair": "O2–O2", "distance_Å": 2.78, "neighbours": 4, "J_meV": 5.0}, {"pair": "O2–O2", "distance_Å": 3.16, "neighbours": 4, "J_meV": 2.3}, {"pair": "O2–O2", "distance_Å": 3.93, "neighbours": 1, "J_meV": 11.1}, {"pair": "O2–O2", "distance_Å": 4.21, "neighbours": 4, "J_meV": -0.12}, {"pair": "O2–O2", "distance_Å": 5.94, "neighbours": 8, "J_meV": 0.6}, {"pair": "O2–O2", "distance_Å": 5.94, "neighbours": 4, "J_meV": 0.1}, {"pair": "O2–O2", "distance_Å": 8.72, "neighbours": 4, "J_meV": 0.34}]}, "ground_state": {"method": "r²SCAN", "program": "dft", "energy_above_hull_meV_per_atom": 106, "magnetic_order": "ferromagnetic"}, "notes_on_the_results": {"notes": ["No d or f shell in it has a moment of over 0.25 μB, so the model takes the atoms with the largest moments for its spins. Such moments needn't act as rigid spins, so its temperatures may be far off.", "An oxide or a halide without a gap is often a false metal, whose couplings can be far from the real crystal's.", "In this calculation it is a metal.", "All of one atom's couplings add up to: O2 +45.1 meV. The model fades them out between 12 and 24 Å, and each sum is of the faded ones, though the chief couplings are given whole.", "In the model this order is stable against every small turn, so no spiral, canting or other order lies lower.", "Moments this small change their size as they turn, which the model leaves out, so the temperatures may be wrong by a factor of two or more.", "The magnons are from linear spin-wave theory without anisotropy. The higher magnons would be broadened by the electrons' spin flips. The model holds these small moments at a fixed size, so its magnons may be far off.", "The response is on a k-mesh of 729 points, with a smearing of 0.1 eV.", "A metal's distant couplings converge slowly. In our test on 142 metals of up to 16 atoms, by the force theorem, a k-mesh 1.5 times as fine, with the couplings faded out by 36 Å, changed the mean-field temperature by a median 1%. It changed those stiffnesses and magnon speeds that we would give as values by a median 3%, and one in ten by over 14%, and it reversed the order's stability against small turns in 9 of the metals.", "The remaining notes are on the crystal's structure and ground state.", "The ground state's Fermi level lies about 0.3 eV below a gap of about 5.1 eV, with 1 hole between them for every 15 atoms."]}, "run_times": {"this_property": ["r²SCAN single point (15 atoms, 5×5×5 k-mesh, spin-polarised, light settings): 6 s on 4 vCPUs (AMD EPYC).", "r²SCAN single point with exchange couplings (15 atoms, 9×9×9 k-mesh, spin-polarised): 5.6 min on 8 vCPUs (Intel Xeon).", "UppASD, classical Heisenberg Monte Carlo temperature scan with the model's ground state and spin waves (6 spins and 6,966 couplings per cell, supercells of some thousands of spins): 6.7 min on 2 vCPUs (AMD EPYC).", "Together these used 59 vCPU-minutes."]}}